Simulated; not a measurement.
{"formula": "SrLa2Ge6", "space_group": "P6/mmm", "property": "relaxed structure and formation energy", "method": {"name": "r²SCAN", "program": "dft", "known_error": "On alloys and other crystals with few anions or none in our tests, it missed measured formation enthalpies by 0.05 eV per atom and volumes by 1.5% on average. Its competing phases and elements may have used any of our builds. Put on one zero, their energies agreed within 0.13 meV per atom in nine of ten, but about one magnetic run in fifty ended in another state."}, "notes": ["A learned potential took the relaxation's first steps, and DFT finished it. No distortion of lower symmetry was looked for, except any that an order of spins or orbitals brings, so the crystal may be unstable against one.", "The hull is built from a list of measured and predicted phases of these elements, in the same method. Most of those were relaxed by a learned potential and then loosely by DFT, which in a few left the potential's cell as it was.", "The states at the Fermi level are averaged over about 0.1 eV.", "The formation energy is relative to fcc Sr (ferromagnetic in r²SCAN, unlike the real metal; the moments lower that metal by about 8 meV per Sr atom), double hcp La and diamond Ge.", "Our list of phases has no other structure of this formula, so none was compared."], "structure": {"cell": {"a": 7.654, "c": 4.357}, "sites": [["Sr", "1a", 0, 0, 0], ["La", "2c", "1/3", "2/3", 0], ["Ge", "6k", 0.3359, 0, 0.5]], "relaxed_in": "r²SCAN", "before_relaxation": {"source": "a calculated one from the Alexandria database", "space_group": "P6/mmm", "cell": {"a": 7.749, "c": 4.304}, "sites": [["Sr", "1a", 0, 0, 0], ["La", "2c", "1/3", "2/3", 0], ["Ge", "6k", 0.3362, 0, 0.5]]}}, "values": {"formation_energy_eV_per_atom": -0.63, "energy_above_hull_meV_per_atom": 69, "cohesive_energy_eV_per_atom": 4.29, "band_gap_eV": 0.0, "states_at_fermi_level_per_eV_per_atom": 0.52, "unenhanced_sommerfeld_coefficient_mJ_per_K2_per_mol_of_atoms": 1.22, "density_g_per_cm3": 6.02, "volume_Å3_per_atom": 24.56, "magnetic_order": "none", "dimensions_of_bonding": 3, "is_polar": false, "nearest_neighbours_Å": {"Ge–Ge": 2.51, "La–Ge": 3.35, "Sr–Ge": 3.37}, "neighbours": {"Sr": "12 Ge at 3.37 Å", "La": "12 Ge at 3.35 Å", "Ge": "3 Ge (1 at 2.51 and 2 at 2.57 Å), 4 La at 3.35 Å and 2 Sr at 3.37 Å"}, "lowest_mixture_of_other_formulas": [{"formula": "La6Ge11", "space_group": "P2_1/c", "share_of_atoms": 0.63, "formation_energy_eV_per_atom": -0.808, "structure_is_from": "the Materials Project"}, {"formula": "SrGe2", "space_group": "P-3m1", "share_of_atoms": 0.333, "formation_energy_eV_per_atom": -0.572, "structure_is_from": "the Materials Project"}, {"formula": "Ge", "share_of_atoms": 0.037}], "energy_above_that_mixture_meV_per_atom": 69}, "notes_on_the_results": {"notes": ["No lower state came from starting with parallel or opposed spins."]}, "run_times": {"relaxation_and_ground_state": ["The learned potential PET-MAD, first guess at the structure, which DFT may not use (9 atoms): 11 s on 4 vCPUs (AMD EPYC).", "r²SCAN single point, 9 runs: from 9 s (9 atoms, 200 k-points, light settings) to 19 s (18 atoms, 100 k-points, spin-polarised, light settings) on 4 vCPUs (AMD EPYC), summing to 2.2 min.", "r²SCAN single point (18 atoms, 144 k-points, spin-polarised, light settings): 16 s on 16 vCPUs (AMD EPYC).", "r²SCAN relaxation (9 atoms, 225 k-points, 5 steps): 17 s on 4 vCPUs (AMD EPYC).", "r²SCAN single point with band energies (9 atoms, 225 k-points, bands at 116 k-points): 10 s on 16 vCPUs (AMD EPYC).", "Together these used 18 vCPU-minutes."]}}